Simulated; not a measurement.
{"material": "amorphous Hf₄₂Si₃₄Al₂₄ oxide", "nominal_atomic_percent": {"Al": 8.33, "Hf": 14.58, "O": 65.28, "Si": 11.81}, "how_its_cells_were_made": "The learned potential PET-MAD-S 1.6 cooled 6 melts of about 100 atoms (starting temperature 3900 to 4500 K) at 85 to 99 K/ps, with its pressure corrected to DFT's, to 45% of their starting temperature, and then to 300 K in a few ps. VASP, in r²SCAN+rVV10 without spin, then relaxed each glass's atoms and volume at 0 K. Springs kept the hot anions from pairing. So fast a quench leaves more disorder than a real glass has, and the composition may really crystallise or unmix.", "cell": "Number 1 of 6. One cell's values scatter about the glass's.", "atoms_in_the_cell": {"Al": 8, "Hf": 15, "O": 66, "Si": 12}, "structure": {"method": "A learned potential's quench, last relaxed in r²SCAN+rVV10 by our DFT code.", "cubic_cell_side_angstrom": 10.861, "positions_angstrom": {"Al": [[6.92, 2.96, 4.21], [0.28, 3.45, 6.59], [4.39, 3.95, 10.85], [5.75, 2.51, 1.76], [6.26, 8.15, 3.89], [8.36, 2.84, 6.71], [6.18, 4.49, 6.4], [10.37, 6.65, 10.19]], "Hf": [[2.62, 5.24, 6.46], [3.99, 9.74, 5.99], [10.08, 1.02, 4.57], [5.49, 8.98, 8.74], [3.47, 7.33, 3.25], [7.5, 3.09, 9.56], [1.85, 8.14, 8.05], [0.68, 7.78, 5.1], [2.38, 1.95, 2.33], [1.36, 5.2, 1.23], [0.5, 9.5, 10.51], [8.02, 9.13, 6.18], [10.12, 0.44, 7.94], [8.75, 5.97, 5.3], [6.54, 5.72, 1.97]], "O": [[1.28, 4.23, 7.89], [10.29, 0.4, 10.18], [4.04, 2.93, 1.48], [9.05, 2.67, 10.81], [9.6, 7.79, 6.01], [2.63, 6.48, 4.79], [5.45, 3.07, 5.27], [6.82, 8.02, 2.12], [7.42, 5.03, 9.48], [6.85, 10.55, 1.62], [5.34, 6.58, 3.42], [10.65, 6.72, 1.19], [0.57, 9.78, 8.35], [10.75, 5.92, 4.36], [4.67, 9.03, 1.09], [9.51, 8.38, 10.39], [8.29, 5.78, 0.85], [1.77, 4.05, 2.85], [7.47, 5.78, 7.01], [2.64, 6.54, 1.67], [8.49, 6.2, 3.25], [0.1, 1.69, 6.54], [3.29, 0.41, 1.35], [1.91, 8.69, 3.39], [4.63, 8.86, 4.29], [0.36, 9.75, 1.56], [2.47, 4.1, 10.56], [4.8, 5.54, 6.86], [8.9, 0.6, 3.02], [5.14, 5.33, 0.78], [1.07, 6.8, 6.82], [1.11, 0.56, 3.47], [0.52, 2.49, 9.47], [9.54, 4.16, 6.49], [6.05, 2.69, 0.01], [5.24, 7.08, 9.17], [6.94, 9.02, 10.46], [0.96, 7.59, 9.79], [2.96, 6.27, 8.3], [6.02, 9.48, 6.87], [4.67, 4.37, 9.17], [7.27, 7.53, 5.16], [8.17, 2.02, 5.17], [7.32, 4.54, 4.99], [6.65, 3.79, 2.6], [3.32, 2.08, 4.04], [2.48, 9.56, 10.4], [3.72, 8.94, 7.87], [4.12, 0.79, 6.1], [10.57, 9.47, 4.21], [2.05, 9.07, 6.05], [6.35, 1.48, 3.18], [7.15, 9.86, 4.23], [0.66, 2.09, 1.14], [10.41, 4.61, 2.31], [3.29, 3.33, 6.48], [6.85, 3.29, 7.53], [8.45, 10.0, 8.41], [9.31, 10.68, 6.14], [9.57, 6.28, 8.69], [0.25, 4.98, 10.3], [10.48, 2.9, 4.1], [4.83, 10.51, 9.91], [7.57, 7.76, 8.49], [8.79, 1.97, 8.22], [1.23, 4.2, 5.34]], "Si": [[10.49, 1.93, 10.78], [0.81, 9.86, 3.08], [1.21, 3.96, 9.47], [8.28, 8.84, 9.51], [9.43, 5.89, 1.96], [0.41, 4.3, 3.85], [4.0, 2.31, 5.48], [7.36, 0.17, 3.1], [8.02, 6.11, 8.47], [3.77, 10.2, 0.25], [4.51, 5.81, 8.51], [6.3, 9.15, 1.11]]}}, "density": {"method": "The volume that VASP's r²SCAN+rVV10 gave after the learned potential's quench.", "known_error": "It was 4% from the measured density (root mean square) in 45 oxide glasses and dense films.", "g_per_cm3": 5.56}, "thermal_conductivity": {"method": "Calculated by the harmonic theory of Allen and Feldman, in r²SCAN+rVV10 without spin, by our plane-wave PAW DFT code. That relaxed the cell's atoms again at its volume, to 0.003 eV/Å, and found its force constants by perturbation theory, at 500 eV and Γ. They were interpolated to 4×4×4 wavevectors, with the long-ranged forces of the Born charges. A mode's diffusivity sums its couplings to the others by the heat flux, and we gave that sum's delta function a Gaussian's standard deviation of 1.3 meV, which is four spacings of the lower half of the modes. The modes have Bose–Einstein statistics, and the structure is frozen at every temperature. Anharmonicity, the long free paths of sound waves, any electrons' heat and a film's interfaces are left out.", "known_error": "It usually reads low, and it failed its check on films. For about 55 bulk oxide glasses at room temperature, it gave a median 0.8 of the measured value, and 0.65 to 1.1 for eight in ten. About a quarter of those were measured as diffusivities, which we multiplied by our own heat capacities. For 19 oxide and nitride films the median was 0.8 too, but that range was 0.5 to 1.6, and it predicted the changes between one laboratory's films no better than assuming none. In–Zn and In–Ga–Zn oxides read 0.45 to 0.75, and no oxide of Hf or Zr could be checked. Other temperatures are nearly unchecked, and the cold values can be much lower still, as Si₃N₄'s was at 100 K.", "at_300_k_w_per_m_k": 0.71, "along_x_y_and_z_at_300_k_w_per_m_k": [0.739, 0.67, 0.721], "by_temperature_w_per_m_k": {"100 K": 0.34, "150 K": 0.475, "200 K": 0.577, "250 K": 0.653, "300 K": 0.71, "400 K": 0.787, "500 K": 0.834, "600 K": 0.863}}, "dielectric_response": {"method": "Perturbation theory in r²SCAN+rVV10 by our DFT code, on a shifted 2×2×2 mesh, with the ions' part from the harmonic modes at Γ. One soft mode can dominate that part in a cell.", "known_error": "These weren't themselves checked against measurements. In 356 oxide cells both constants were a median 2% above those of a method in VASP, whose static constant erred by about 25% against measured oxides. That one was 1.6 to 1.8 times too high for five of nine films with much La or Zr, and only 0.4 to 0.6 of the four highest measured constants, those of Nb₂O₅, SrTa₂O₆, LaLuO₃ and a bismuth borate.", "electronic_dielectric_constant": 3.19, "static_dielectric_constant": 9.44, "mean_born_charges_e": {"Al": 2.91, "Hf": 4.63, "O": -2.03, "Si": 3.44}}, "run_times": ["r²SCAN+rVV10 relaxation, perturbation theory with a field and Allen–Feldman sums in our DFT code (101 atoms): 536 s on 16 vCPUs (AMD EPYC)."]}